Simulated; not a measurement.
{"formula": "Mg2Al2Se4S", "space_group": "P-3m1", "property": "orbital make-up of the electronic states", "method": {"name": "r²SCAN+rVV10, with Löwdin's projections of the states", "program": "our DFT code", "known_error": "In our tests on 61 crystals, our DFT code and VASP agreed within 0.05 eV on a centre and 1 point on a share nine times in ten, but another choice of orbitals often changes a share by 10 to 60% of itself, and typically moves a centre by 0.1 eV, or by 0.3 for an early metal's d and 0.7 for a metal's p."}, "notes": ["Our DFT code projects the states on free atoms' orbitals, made orthogonal by Löwdin's method, and our own script averages over energy, so counts and shares are approximate.", "A shell's centre is the mean energy of the middle 80% of its filled states, over all its element's atoms, and its marks are the means around their 10% and 90% points. Its count includes its share of the bonds, so a formally empty shell has one too.", "Energies are from the valence-band top, and states are counted down to −17 eV. A shell may have gaps between its marks, so its centre is a mean and needn't be a level. Weight in a distant band can pull a mark far out, and the centre too.", "The shares of the highest filled and the lowest empty state are means over any states that are degenerate with them. Those within 0.3 eV can differ, since a flatter band nearby can outweigh that state.", "These states are calculated without spin–orbit coupling, which would split Se 4p.", "The remaining notes are on the crystal's structure and ground state.", "The gap in r²SCAN+rVV10 is typically 20 to 30% too narrow, by our tests."], "caution": "Some of these results are doubtful; see the notes after them.", "structure": {"cell": {"a": 3.83, "c": 15.908}, "sites": [["Mg", "2d", "1/3", "2/3", 0.0931], ["Al", "2d", "1/3", "2/3", 0.673], ["Se", "2d", "1/3", "2/3", 0.3944], ["Se", "2d", "1/3", "2/3", 0.8165], ["S", "1a", 0, 0, 0]], "relaxed_in": "r²SCAN+rVV10", "starting_structure": "a calculated one, made by putting other elements into a structure from the Materials Project or the Crystallography Open Database and relaxing it with the learned potential PET-OMat"}, "values": {"filled_shells": {"Al 3p": {"electrons_per_atom": 1.6, "centre_eV": null, "lower_mark_eV": null, "upper_mark_eV": -2.4}, "Se 4p": {"electrons_per_atom": 4.8, "centre_eV": -2.79, "lower_mark_eV": -5.4, "upper_mark_eV": -0.7}, "S 3p": {"electrons_per_atom": 5.4, "centre_eV": -2.44, "lower_mark_eV": -4.4, "upper_mark_eV": -1.1}}, "shares_within_0.3_eV_of_the_valence_band_top_percent": {"Se 4p": 91, "S 3p": 5, "Al 3p": 2, "the rest": 2}, "shares_within_0.3_eV_of_the_conduction_band_bottom_percent": {"Al 3p": 43, "Se 4p": 10, "the rest": 46}, "shares_of_the_highest_filled_state_percent": {"Se 4p": 90, "S 3p": 6, "Al 3p": 3, "the rest": 1}, "shares_of_the_lowest_empty_state_percent": {"Al 3p": 14, "Se 4p": 7, "the rest": 79}}, "ground_state": {"method": "r²SCAN+rVV10", "program": "our DFT code", "energy_above_hull_meV_per_atom": 29, "magnetic_order": "none"}, "notes_on_the_results": {"notes": ["Part of Al 3p lies far down, among the s bands, which pull its lower mark down to −13.7 eV, and can pull its centre too, which comes out at −6.41 eV, so neither is given as a value.", "The rest of the states lies in shells that aren't named, such as most elements' outer s, or in no orbital, as between the atoms. At the conduction-band bottom it is so large that the named shells are a poor description. Most metals' empty p shells aren't projected on, so their neighbours' counts and shares take in part of that weight."]}, "run_times": {"this_property": ["Our DFT code, r²SCAN+rVV10 single point with density of states (9 atoms, 192 k-points, 1,156-point k-mesh for the density of states): 10 s on 16 vCPUs (AMD EPYC)."]}}